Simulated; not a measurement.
{"formula": "CaCoNi", "space_group": "Imma", "property": "plasma frequency and Fermi velocity", "method": {"name": "r²SCAN", "program": "The DFT code and BoltzTraP2 26.3.1", "known_error": "In our tests on 28 metals, its plasma frequencies missed the measured ones by 13% in the median and were mostly too high, most of all in the magnets Fe and FeSn, at 1.7 and 2.6 times the measured."}, "notes": ["BoltzTraP2 interpolated the bands from 1000 irreducible k-points. The sums over the Fermi surface are at 300 K, without spin–orbit coupling. The plasma frequency is Drude's, unscreened. All electrons are taken to have one mean free path λ, which isn't calculated. Correlations that make electrons heavier are left out.", "These are the figures of the magnetic order that is given, and can change much with that order.", "The remaining notes are on the crystal's structure and ground state.", "r²SCAN puts the magnetic metals Cr, Fe and Co too low in energy beside many of their compounds, so one that has been made can seem unstable, most of all where that element is among its competing phases.", "r²SCAN can give a metal moments that are too large, or that the real one lacks, and can choose the wrong order."], "values": {"plasma_frequency_eV": 3.75, "rms_fermi_velocity_1e5_m_per_s": 3.79, "resistivity_times_mean_free_path_1e-16_ohm_m2": 14.9, "lowest_plasma_frequency_eV": 3.51, "highest_plasma_frequency_eV": 3.98, "resistivity_times_mean_free_path_along_best_axis_1e-16_ohm_m2": 11.5, "resistivity_times_mean_free_path_along_worst_axis_1e-16_ohm_m2": 19.5, "spin_polarisation_of_current_percent": 27}, "structure": {"cell": {"a": 5.259, "b": 4.877, "c": 7.283}, "sites": [["Ca", "4e", 0, 0.25, 0.6276], ["Ni", "4c", 0.25, 0.25, 0.25], ["Co", "4a", 0, 0, 0]], "relaxed_in": "r²SCAN", "starting_structure": "a guess, made by putting other elements into a structure that a learned potential had relaxed, and scaling its cell"}, "ground_state": {"method": "r²SCAN", "program": "dft", "energy_above_hull_meV_per_atom": 106, "magnetic_order": "ferromagnetic"}, "notes_on_the_results": {"notes": ["The plasma frequency is 3.98 eV along b, 3.75 along c and 3.51 along a, with a root mean square of 3.75.", "The resistivity times λ is 11.5 × 10⁻¹⁶ Ω m² along b, 16.1 along c and 19.5 along a, with a harmonic mean of 14.9.", "The mean plasma frequency is 2.98 eV for the majority spin and 2.27 eV for the minority spin, which add in squares. In these sums the two spins have 0.16 and 0.43 states per eV and atom, with root-mean-square velocities of 5.84 and 2.68 × 10⁵ m/s. With one relaxation time, the current's spin polarisation is 27%, in favour of the majority spin."]}, "run_times": {"this_property": ["r²SCAN single point with band energies, 6 runs (6 atoms, 10×10×10 k-mesh, spin-polarised): from 18 s (bands at 369 k-points) to 22 s (bands at 171 k-points) on 16 vCPUs (AMD EPYC), summing to 2.0 min.", "BoltzTraP2, band interpolation and Boltzmann transport, 3 runs (6 atoms, 11 bands): from 14 s (171 irreducible k-points) to 16 s (369 irreducible k-points) on 4 vCPUs (AMD EPYC), summing to 44 s.", "Together these used 35 vCPU-minutes."]}}